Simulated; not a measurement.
{"formula": "C8H17BrN2", "space_group": "P2_1", "property": "orbital make-up of the electronic states", "method": {"name": "r²SCAN+rVV10, with Löwdin's projections of the states", "program": "our DFT code", "known_error": "In our tests on 61 crystals, our DFT code and VASP agreed within 0.05 eV on a centre and 1 point on a share nine times in ten, but another choice of orbitals often changes a share by 10 to 60% of itself, and typically moves a centre by 0.1 eV, or by 0.3 for an early metal's d and 0.7 for a metal's p."}, "notes": ["Our DFT code projects the states on free atoms' orbitals, made orthogonal by Löwdin's method, and our own script averages over energy, so counts and shares are approximate.", "A shell's centre is the mean energy of the middle 80% of its filled states, over all its element's atoms, and its marks are the means around their 10% and 90% points. Its count includes its share of the bonds, so a formally empty shell has one too.", "Energies are from the valence-band top, and states are counted down to −12 eV. A shell may have gaps between its marks, so its centre is a mean and needn't be a level. Weight in a distant band can pull a mark far out, and the centre too.", "The shares of the highest filled and the lowest empty state are means over any states that are degenerate with them. Those within 0.3 eV can differ, since a flatter band nearby can outweigh that state.", "These states are calculated without spin–orbit coupling, which would split Br 4p.", "The remaining notes are on the crystal's structure and ground state.", "In a crystal of molecules, the gap in r²SCAN+rVV10 was typically 35 to 45% narrower than by G₀W₀ in our tests."], "caution": "Some of these results are doubtful; see the notes after them.", "structure": {"cell": {"a": 6.705, "b": 11.065, "c": 6.657, "beta": 109.99}, "sites": [["C", "2a", 0.0076, 0, 0.3755], ["C", "2a", 0.0057, 0.3301, 0.8651], ["C", "2a", 0.0619, 0.2392, 0.718], ["C", "2a", 0.121, 0.4128, 0.5367], ["C", "2a", 0.2048, 0.8051, 0.6009], ["C", "2a", 0.2244, 0.0034, 0.1389], ["C", "2a", 0.3087, 0.8622, 0.4498], ["C", "2a", 0.3303, 0.118, 0.2476], ["H", "2a", 0.039, 0.6594, 0.3015], ["H", "2a", 0.0838, 0.7872, 0.0448], ["H", "2a", 0.122, 0.0529, 0.5002], ["H", "2a", 0.0933, 0.5596, 0.7482], ["H", "2a", 0.0886, 0.0239, -0.004], ["H", "2a", 0.1298, 0.447, 0.3858], ["H", "2a", 0.1433, 0.3781, 0.9726], ["H", "2a", 0.228, 0.2115, 0.7867], ["H", "2a", 0.2182, 0.1807, 0.2782], ["H", "2a", 0.2337, 0.8612, 0.7431], ["H", "2a", 0.2741, 0.7166, 0.6533], ["H", "2a", 0.2834, 0.4048, 0.649], ["H", "2a", 0.3352, 0.9464, 0.0937], ["H", "2a", 0.3754, 0.7943, 0.3715], ["H", "2a", 0.402, 0.1601, 0.1406], ["H", "2a", 0.4278, 0.929, 0.5333], ["H", "2a", 0.4561, 0.1001, 0.3999], ["N", "2a", 0.0249, 0.2922, 0.506], ["N", "2a", 0.1361, 0.9255, 0.2742], ["Br", "2a", 0.3845, 0.5833, 0.142]], "relaxed_in": "r²SCAN+rVV10", "starting_structure": "a measured one from the Crystallography Open Database"}, "values": {"filled_shells": {"C 2p": {"electrons_per_atom": 3.0, "centre_eV": -5.43, "lower_mark_eV": -8.9, "upper_mark_eV": -3.1}, "H 1s": {"electrons_per_atom": 0.7, "centre_eV": -5.55, "lower_mark_eV": -10.2, "upper_mark_eV": -3.1}, "N 2p": {"electrons_per_atom": 3.2, "centre_eV": -5.6, "lower_mark_eV": -11.5, "upper_mark_eV": -0.3}, "Br 4p": {"electrons_per_atom": 5.7, "centre_eV": -0.34, "lower_mark_eV": -0.6, "upper_mark_eV": -0.1}}, "shares_within_0.3_eV_of_the_valence_band_top_percent": {"Br 4p": 61, "N 2p": 21, "C 2p": 12, "H 1s": 2, "the rest": 4}, "shares_within_0.3_eV_of_the_conduction_band_bottom_percent": {"H 1s": 28, "C 2p": 27, "N 2p": 2, "the rest": 43}, "shares_of_the_highest_filled_state_percent": {"N 2p": 39, "Br 4p": 32, "C 2p": 19, "H 1s": 3, "the rest": 6}, "shares_of_the_lowest_empty_state_percent": {"H 1s": 44, "C 2p": 14, "N 2p": 1, "the rest": 41}}, "ground_state": {"method": "r²SCAN+rVV10", "program": "our DFT code", "energy_above_hull_meV_per_atom": 142, "magnetic_order": "none"}, "notes_on_the_results": {"notes": ["What a shell has below the lowest energy that is counted, as in the 2s bands of N, O and F, is left out, so its count can be short. That limit may run through a band here, so the marks and centres of H 1s and N 2p may depend on it.", "The rest of the states lies in shells that aren't named, such as most elements' outer s, or in no orbital, as between the atoms. At the conduction-band bottom it is so large that the named shells are a poor description."]}, "run_times": {"this_property": ["Our DFT code, r²SCAN+rVV10 single point with density of states (56 atoms, 48 k-points, 405-point k-mesh for the density of states): 1.9 min on 16 vCPUs (AMD EPYC)."]}}